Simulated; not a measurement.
{"formula": "Rb3EuF7", "space_group": "Cm", "property": "refractive index and optical absorption", "method": {"name": "r²SCAN by independent particles, moved to HSE06's gap, without excitons, local fields, phonons or spin–orbit coupling", "program": "dft", "known_error": "We have no test on magnets, and in our tests on 54 other crystals with direct gaps over 1.2 eV, it missed the refractive index measured below the gap by 3% on average."}, "notes": ["Spin–orbit coupling, which is left out, splits a partly filled f shell, and may change the gap and this spectrum markedly.", "The onsets share the error of HSE06's gap. We have no test on trivalent europium, whose empty 4f level may set the gap, and in our tests on three chalcogenides of divalent europium, whose gaps start from 4f levels, HSE06 was 1 to 1.5 eV narrower than the measured gap.", "Coordinates of k are in the reciprocal axes of the conventional cell.", "The remaining notes are on the crystal's structure and ground state.", "r²SCAN puts Eu's filled 4f levels too high, which narrows the gap of a compound of divalent Eu or closes it, and its volume can be 5% too small. It also binds trivalent Eu too weakly, by about 0.6 eV for each Eu atom beyond its usual error, in our test against measurement.", "Beside the open 4f shell of trivalent Ce, Eu or Yb, the gap in r²SCAN usually opens at the 4f levels, and was 4 to 8 times too narrow in our tests on five oxides.", "r²SCAN can choose the wrong magnetic order, or give one to a crystal that really has none."], "caution": "Some of these results are doubtful; see the notes after them.", "structure": {"cell": {"a": 9.049, "b": 8.501, "c": 7.362, "beta": 125.25}, "sites": [["Rb", "2a", 0, 0, 0], ["Rb", "4b", -0.0027, 0.2645, 0.5146], ["Eu", "2a", 0.4564, 0, -0.0174], ["F", "2a", 0.1486, 0, 0.7643], ["F", "2a", 0.3663, 0, 0.2088], ["F", "2a", 0.637, 0, 0.872], ["F", "4b", 0.1201, 0.3175, 0.2262], ["F", "4b", 0.3657, 0.2093, 0.7708]], "relaxed_in": "r²SCAN", "starting_structure": "a guess, made by putting other elements into a known structure and scaling its cell"}, "values": {"refractive_index_at_long_wavelengths": 1.69, "electronic_permittivity": 2.85, "refractive_index_at_589_nm": 1.4, "refractive_index_at_589_nm_by_polarisation": {"at 10° from c": 1.05, "at 46° from a": 1.4, "along b": 1.68}, "birefringence_at_long_wavelengths": 0.09, "birefringence_at_589_nm": 0.635, "abbe_number": null, "onset_of_direct_absorption_at_1_per_μm_eV": 1.07, "onset_above_band_gap_eV": 0.03, "onset_of_direct_absorption_at_10_per_μm_eV": 1.51, "direct_absorption_at_589_nm_per_μm": 4.7, "efficiency_of_an_ideal_solar_cell_0.5_μm_thick_by_direct_absorption_percent": 29.3}, "ground_state": {"method": "r²SCAN", "program": "dft", "energy_above_hull_meV_per_atom": 19, "magnetic_order": "ferromagnetic", "kind_of_order_is_decided_in_this_method": false}, "notes_on_the_results": {"notes": ["Every transition is moved up by 0.74 eV, which makes the least direct gap 1.07 eV, as in HSE06. The band gap in HSE06 is 1.04 eV, and without phonons nothing is absorbed between the two.", "The transition across r²SCAN's least direct gap, at a point near k = (0, 0.44, 0), is forbidden or nearly so: its Kane energy 2|p|²/m is under 0.01 eV. No transition at that point up to 3.0 eV higher has a mean Kane energy of 1 eV.", "Some polarisation reaches 1 per μm at 1.07 eV, and at 1.21 eV all of them do, a spread of 0.14 eV. The first polarisation lies at 55° from c and the last at 11° from c, 65° apart.", "Up to 8 eV, the mean ε₂, smoothed by 0.1 eV, has 5 peaks, of which the lowest in energy and the most prominent are 1.2 at 1.2 eV, 1.3 at 1.5 eV, 2.3 at 3.2 eV and 0.31 at 7.4 eV.", "Light of 589 nm lies above the direct gap, so the index there is the real part of a complex one, which we haven't tested and which can change fast with the wavelength. The mean index rises by 0.0414 from 656 to 486 nm, for an Abbe number of 9.6, which doesn't count, since the crystal absorbs at or near those wavelengths.", "Sunlight (AM1.5G) offers 46.2 mA/cm² above the band gap of 1.04 eV, of which a film 500 nm thick on a mirror, with no reflection at its front, absorbs 42.7. With only the radiative loss of a perfect absorber with that gap, a film's efficiency would be 29.3%. That is as uncertain as the absorption near the edge.", "The shift exceeds the gap that it corrects, so the strength of the absorption near the edge is uncertain. Where that absorption is strong, the index is uncertain too, even at long wavelengths. In a magnet one shift for all transitions is crude, and those within an ion's own shell, which colour many such crystals, are missing. r²SCAN misplaces the f levels of Eu, so the transitions from or to them are unreliable.", "The remaining notes are on the crystal's structure and ground state.", "The crystal's relaxation moved far from the starting structure.", "Its Eu has a moment of about 6 μB, which marks it as trivalent, or nearly so. The real trivalent ion has no moment in its ground state, since its orbital moment, which is left out here, cancels its spin. r²SCAN also puts its one empty majority-spin 4f level at or just above the Fermi level, which closes any real gap or makes it far too narrow.", "The magnetic order is undecided, since the lowest states are too close to rank with confidence."]}, "run_times": {"this_property": ["HSE06 single point with band energies (11 atoms, 32 k-points, bands at 4 k-points, spin-polarised): 78 s on 16 vCPUs (Intel Xeon).", "r²SCAN single point with independent-particle optics (11 atoms, 180 k-points, 106 bands, k·p interpolation between the k-points, spin-polarised): 87 s on 16 vCPUs (Intel Xeon).", "r²SCAN single point with independent-particle optics (11 atoms, 180 k-points, 1 k-point for the optics, 26 empty bands, spin-polarised): 2.0 min on 16 vCPUs (Intel Xeon).", "Together these used 77 vCPU-minutes."]}}